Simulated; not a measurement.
{"formula": "V2FePt3", "space_group": "Cmmm", "property": "surface energy and work function", "of": {"face": "(0 0 1)", "terminations": ["V2Fe, with 3 Pt at 1.92 Å beneath it as cut", "3 Pt, with V2Fe at 1.92 Å beneath it as cut"]}, "method": {"name": "r²SCAN on a slab", "program": "dft", "known_error": "In our r²SCAN tests on four faces of Fe and Ni, work functions were 0.25 to 1.0 eV too low, and Fe's mean surface energy matched measurement; other magnets' are untested."}, "notes": ["The slab was started in the crystal's magnetic order, and no other was tried at the face.", "The surface stress is rough: in our test on one face of a metal, it went from 0.8 to 1.9 N/m with the mesh and the thickness.", "The moments are sizes, for each element's outermost atoms, however deep those lie. Each is within a sphere whose radius is about 0.4 of its atom's shortest bond, so a change in that bond at the face changes the value by that alone.", "The cut breaks 35.9 V–Pt (2.70 to 2.74 Å) and 18.0 Fe–Pt (2.71 to 2.72 Å) bonds per nm², for the two new faces together.", "The slab's two sides differ, so its energy and stress are their means, and any pair of numbers is in the order of the terminations.", "The slab is bare and stoichiometric. A learned potential (PET-OMat) chose its cut and starting positions, from which r²SCAN relaxed it, with its middle held. A reconstruction may have been missed, and no other thickness was tried.", "The values leave out spin–orbit coupling.", "The remaining notes are on the crystal's structure and ground state.", "r²SCAN puts the magnetic metals Cr, Fe and Co too low in energy beside many of their compounds, so one that has been made can seem unstable, most of all where that element is among its competing phases.", "r²SCAN can give a metal moments that are too large, or that the real one lacks, and can choose the wrong order.", "r²SCAN's large moments on V made several metals' volumes over 5% too large in our tests."], "structure": {"cell": {"a": 3.859, "b": 11.538, "c": 3.834}, "sites": [["V", "4i", 0, 0.3348, 0], ["Fe", "2a", 0, 0, 0], ["Pt", "2c", 0.5, 0, 0.5], ["Pt", "4j", 0, 0.1657, 0.5]], "relaxed_in": "r²SCAN", "starting_structure": "a calculated one from the Alexandria database", "slab": {"atoms": 36, "thickness_A": 11.5, "surface_cell": {"a": 3.86, "b": 11.54, "gamma": 90.0}}}, "values": {"mean_surface_energy_J_per_m2": 2.39, "work_function_eV": [4.58, 4.84], "mean_tensile_surface_stress_averaged_over_directions_N_per_m": 1.3, "outer_atoms_move_out_from_slab_middle_A": [{"V": 0.04, "Fe": -0.14}, {"Pt": -0.13}], "moment_within_spheres_of_topmost_atoms_μB": [{"V": 2.32, "Fe": 3.09}, {"V": 1.51, "Fe": 3.21}], "their_moment_within_spheres_in_the_crystal_μB": [{"V": 1.76, "Fe": 3.15}, {"V": 1.76, "Fe": 3.15}]}, "ground_state": {"method": "r²SCAN", "program": "dft", "energy_above_hull_meV_per_atom": 29, "magnetic_order": "antiferromagnetic"}, "run_times": {"this_property": ["The learned potential PET-OMat, first guess at the structure, which DFT may not use (12 atoms): 9 s on 4 vCPUs (AMD EPYC).", "The learned potential PET-OMat, screening and relaxations of candidate slabs, 3 runs (at most 96 atoms): from 27 s (1 face) to 2.0 min (13 faces) on 16 vCPUs (AMD EPYC), summing to 3.0 min.", "r²SCAN relaxation in a fixed cell, 3 runs (spin-polarised, cell with vacuum, 5 steps): from 25 s (12 atoms, 100 k-points) to 6.1 min (36 atoms, 40 k-points) on 16 vCPUs, summing to 12 min.", "r²SCAN single point, 6 runs (spin-polarised): from 19 s (12 atoms, 1,190 k-points) to 4.1 min (60 atoms, 40 k-points, cell with vacuum) on 16 vCPUs, summing to 12 min.", "Together these used 7.1 vCPU-hours.", "These runs were for 3 cuts of its faces together."]}}